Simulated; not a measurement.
{"material": "amorphous Ca₀.₈Hf₀.₂O₁.₂ on GaN", "family": "amorphous insulators on GaN and silicon carbide", "design": {"channel": "GaN", "host": "Ca", "guest": "Hf", "share": 0.2, "nitrogen": 0}, "what": "one periodic stack of amorphous Ca₀.₈Hf₀.₂O₁.₂ and GaN(0001), with two interfaces", "formula": "Ca40Ga120Hf10H18N120O69", "method": "Quenched from the melt with the learned potential PET-MAD, and partly relaxed in r²SCAN with the channel's inner planes held. The barriers use this stack's line-up, HSE06 edges for the channel, and dielectric-dependent PBE0 edges for the vibrating glass. The channel is two mirrored halves, whose backs are capped with hydrogen and face each other across a gap.", "check_against_measurements": {"summary": "Barriers for holes were compared with 18 photoemission values from three groups, mostly of simple oxides on GaN. A change of insulator within one group's values was 0.63 eV off, against 1.03 eV for predicting no change, but among the metal oxides alone it was hardly better than predicting no change. Barriers for electrons failed the same check (1.6 eV off, no better than no change), and oxynitrides, the interface's own dipole and the other properties are unchecked.", "properties": {"barrier for holes": {"bar": "missed, with an error in a change of 0.63 eV, where 0.5 was allowed and predicting no change gives 1.03", "least_change_taken_as_resolved": "0.65 eV"}}, "failed": {"barrier for electrons": "an error in a change of 1.63 eV, against a bar of 0.50 and 1.60 for predicting no change"}}, "known_limit": "Against 12 measured cases on GaN and SiC, ten of this method's conduction edges were within about 0.8 eV, as often high as low. MgO's was about 3 eV too low, and that of an oxide of Al and Ti 1.5 eV too high. So a change in the barrier for electrons between insulators was no better than predicting none.", "caveats": ["By our own rule, a cell is partly crystallised if its cations' strongest Bragg peak is over half a perfect crystal's. Glassy ones have 0.15 to 0.4 of it, and some lie between.", "The hybrid's gaps of these glasses can miss those of real films by about 2 eV either way. Silica's is 9.9 eV against a measured 8.9 (Afanas'ev and Stesmans, 2000), and MgO's barriers on GaN are 2.3 eV for holes and 0.1 for electrons, against a measured 1.2 and 2.8 (Supardan and colleagues, 2019)."], "quench_ps": 13.8, "partly_crystallised": false, "strongest_bragg_peak_of_the_cations": 0.345, "barriers_ev": {"electrons": 1.209, "holes": 0.861}, "r2scan_gap_at_one_k_point_ev": 2.365, "largest_force_left_ev_angstrom": 0.215, "structure_from_learned_potential": {"lattice_angstrom": [[9.567, 5.524, 0.0], [-9.567, 5.524, 0.0], [0.0, 0.0, 48.259]], "sites_fractional": [["Ga", 0.9971, 0.4982, 0.5721], ["Ga", 0.1681, 0.8401, 0.5803], ["Ga", 0.0039, 0.0027, 0.5839], ["Ga", 0.1688, 0.336, 0.5814], ["Ga", 0.3348, 0.6676, 0.583], ["Ga", 0.3371, 0.1633, 0.5807], ["Ga", 0.4998, 0.4933, 0.5838], ["Ga", 0.6654, 0.8276, 0.5825], ["Ga", 0.5022, 0.0003, 0.5807], ["Ga", 0.6673, 0.3292, 0.581], ["Ga", 0.8401, 0.6672, 0.5831], ["Ga", 0.8322, 0.1651, 0.5802], ["N", 0.1659, 0.6676, 0.5685], ["N", 0.3359, 0.9981, 0.5666], ["N", 0.1698, 0.1688, 0.5688], ["N", 0.3364, 0.5016, 0.5689], ["N", 0.5001, 0.8318, 0.5685], ["N", 0.5021, 0.3316, 0.5681], ["N", 0.6683, 0.6609, 0.5694], ["N", 0.8339, 0.9979, 0.569], ["N", 0.668, 0.1652, 0.5669], ["N", 0.8306, 0.498, 0.5667], ["N", 0.0005, 0.8362, 0.5681], ["N", 0.0007, 0.3319, 0.5671], ["Ga", 0.1695, 0.6695, 0.5269], ["Ga", 0.3342, 0.0004, 0.5269], ["Ga", 0.1667, 0.1661, 0.5282], ["Ga", 0.3346, 0.5005, 0.5283], ["Ga", 0.5006, 0.8334, 0.5281], ["Ga", 0.5, 0.3336, 0.5278], ["Ga", 0.6665, 0.6655, 0.5287], ["Ga", 0.8334, 0.9986, 0.5283], ["Ga", 0.6665, 0.1664, 0.5271], ["Ga", 0.8303, 0.5001, 0.5264], ["Ga", 0.9994, 0.8339, 0.528], ["Ga", 0.0002, 0.3307, 0.5262], ["N", 0.0, 0.5, 0.5143], ["N", 0.1667, 0.8333, 0.5143], ["N", 0.0, 0.0, 0.5143], ["N", 0.1667, 0.3333, 0.5143], ["N", 0.3333, 0.6667, 0.5143], ["N", 0.3333, 0.1667, 0.5143], ["N", 0.5, 0.5, 0.5143], ["N", 0.6667, 0.8333, 0.5143], ["N", 0.5, 0.0, 0.5143], ["N", 0.6667, 0.3333, 0.5143], ["N", 0.8333, 0.6667, 0.5143], ["N", 0.8333, 0.1667, 0.5143], ["Ga", 0.0, 0.5, 0.4738], ["Ga", 0.1667, 0.8333, 0.4738], ["Ga", 0.0, 0.0, 0.4738], ["Ga", 0.1667, 0.3333, 0.4738], ["Ga", 0.3333, 0.6667, 0.4738], ["Ga", 0.3333, 0.1667, 0.4738], ["Ga", 0.5, 0.5, 0.4738], ["Ga", 0.6667, 0.8333, 0.4738], ["Ga", 0.5, 0.0, 0.4738], ["Ga", 0.6667, 0.3333, 0.4738], ["Ga", 0.8333, 0.6667, 0.4738], ["Ga", 0.8333, 0.1667, 0.4738], ["N", 0.1667, 0.6667, 0.4605], ["N", 0.3333, 1.0, 0.4605], ["N", 0.1667, 0.1667, 0.4605], ["N", 0.3333, 0.5, 0.4605], ["N", 0.5, 0.8333, 0.4605], ["N", 0.5, 0.3333, 0.4605], ["N", 0.6667, 0.6667, 0.4605], ["N", 0.8333, 1.0, 0.4605], ["N", 0.6667, 0.1667, 0.4605], ["N", 0.8333, 0.5, 0.4605], ["N", 0.0, 0.8333, 0.4605], ["N", 1.0, 0.3333, 0.4605], ["Ga", 0.1667, 0.6667, 0.4199], ["Ga", 0.3333, 1.0, 0.4199], ["Ga", 0.1667, 0.1667, 0.4199], ["Ga", 0.3333, 0.5, 0.4199], ["Ga", 0.5, 0.8333, 0.4199], ["Ga", 0.5, 0.3333, 0.4199], ["Ga", 0.6667, 0.6667, 0.4199], ["Ga", 0.8333, 1.0, 0.4199], ["Ga", 0.6667, 0.1667, 0.4199], ["Ga", 0.8333, 0.5, 0.4199], ["Ga", 0.0, 0.8333, 0.4199], ["Ga", 1.0, 0.3333, 0.4199], ["N", 0.0, 0.5, 0.4067], ["N", 0.1667, 0.8333, 0.4067], ["N", 0.0, 0.0, 0.4067], ["N", 0.1667, 0.3333, 0.4067], ["N", 0.3333, 0.6667, 0.4067], ["N", 0.3333, 0.1667, 0.4067], ["N", 0.5, 0.5, 0.4067], ["N", 0.6667, 0.8333, 0.4067], ["N", 0.5, 0.0, 0.4067], ["N", 0.6667, 0.3333, 0.4067], ["N", 0.8333, 0.6667, 0.4067], ["N", 0.8333, 0.1667, 0.4067], ["Ga", 0.0, 0.5, 0.3661], ["Ga", 0.1667, 0.8333, 0.3661], ["Ga", 0.0, 0.0, 0.3661], ["Ga", 0.1667, 0.3333, 0.3661], ["Ga", 0.3333, 0.6667, 0.3661], ["Ga", 0.3333, 0.1667, 0.3661], ["Ga", 0.5, 0.5, 0.3661], ["Ga", 0.6667, 0.8333, 0.3661], ["Ga", 0.5, 0.0, 0.3661], ["Ga", 0.6667, 0.3333, 0.3661], ["Ga", 0.8333, 0.6667, 0.3661], ["Ga", 0.8333, 0.1667, 0.3661], ["N", 0.1667, 0.6667, 0.3529], ["N", 0.3333, 1.0, 0.3529], ["N", 0.1667, 0.1667, 0.3529], ["N", 0.3333, 0.5, 0.3529], ["N", 0.5, 0.8333, 0.3529], ["N", 0.5, 0.3333, 0.3529], ["N", 0.6667, 0.6667, 0.3529], ["N", 0.8333, 1.0, 0.3529], ["N", 0.6667, 0.1667, 0.3529], ["N", 0.8333, 0.5, 0.3529], ["N", 0.0, 0.8333, 0.3529], ["N", 1.0, 0.3333, 0.3529], ["H", 0.3333, 1.0, 0.3317], ["H", 0.1667, 0.1667, 0.3317], ["H", 0.3333, 0.5, 0.3317], ["H", 0.5, 0.8333, 0.3317], ["H", 0.6667, 0.6667, 0.3317], ["H", 0.6667, 0.1667, 0.3317], ["H", 0.8333, 0.5, 0.3317], ["H", 0.0, 0.8333, 0.3317], ["H", 1.0, 0.3333, 0.3317], ["Ga", 0.9952, 0.4907, 0.9998], ["Ga", 0.1695, 0.8318, 0.0008], ["Ga", 0.9967, 0.0096, 0.0001], ["Ga", 0.1722, 0.3351, 0.0107], ["Ga", 0.3248, 0.665, 0.9969], ["Ga", 0.332, 0.1641, 0.9975], ["Ga", 0.5038, 0.496, 0.9958], ["Ga", 0.6642, 0.831, 0.997], ["Ga", 0.4996, 0.0001, 0.0082], ["Ga", 0.6656, 0.3377, 0.9986], ["Ga", 0.8447, 0.6745, 0.9972], ["Ga", 0.8261, 0.1598, 0.0007], ["N", 0.1608, 0.6594, 0.0136], ["N", 0.3337, 0.0018, 0.0145], ["N", 0.1697, 0.1663, 0.0147], ["N", 0.3399, 0.5051, 0.0123], ["N", 0.4957, 0.8293, 0.0127], ["N", 0.4965, 0.3307, 0.0124], ["N", 0.669, 0.6653, 0.0108], ["N", 0.8254, 0.9951, 0.0139], ["N", 0.6655, 0.1703, 0.014], ["N", 0.8338, 0.5015, 0.0127], ["N", 0.0055, 0.8435, 0.0128], ["N", 0.9978, 0.3254, 0.0145], ["Ga", 0.1661, 0.6655, 0.0535], ["Ga", 0.3316, 0.0005, 0.0548], ["Ga", 0.167, 0.1633, 0.055], ["Ga", 0.3387, 0.5046, 0.054], ["Ga", 0.5001, 0.8307, 0.0539], ["Ga", 0.4994, 0.3332, 0.0527], ["Ga", 0.6678, 0.6664, 0.0519], ["Ga", 0.8319, 0.9985, 0.0537], ["Ga", 0.6681, 0.1695, 0.0547], ["Ga", 0.8333, 0.5011, 0.0531], ["Ga", 0.9999, 0.8339, 0.0531], ["Ga", 0.9975, 0.3328, 0.0551], ["N", 0.0, 0.5, 0.0671], ["N", 0.1667, 0.8333, 0.0671], ["N", 0.0, 0.0, 0.0671], ["N", 0.1667, 0.3333, 0.0671], ["N", 0.3333, 0.6667, 0.0671], ["N", 0.3333, 0.1667, 0.0671], ["N", 0.5, 0.5, 0.0671], ["N", 0.6667, 0.8333, 0.0671], ["N", 0.5, 0.0, 0.0671], ["N", 0.6667, 0.3333, 0.0671], ["N", 0.8333, 0.6667, 0.0671], ["N", 0.8333, 0.1667, 0.0671], ["Ga", 0.0, 0.5, 0.1076], ["Ga", 0.1667, 0.8333, 0.1076], ["Ga", 0.0, 0.0, 0.1076], ["Ga", 0.1667, 0.3333, 0.1076], ["Ga", 0.3333, 0.6667, 0.1076], ["Ga", 0.3333, 0.1667, 0.1076], ["Ga", 0.5, 0.5, 0.1076], ["Ga", 0.6667, 0.8333, 0.1076], ["Ga", 0.5, 0.0, 0.1076], ["Ga", 0.6667, 0.3333, 0.1076], ["Ga", 0.8333, 0.6667, 0.1076], ["Ga", 0.8333, 0.1667, 0.1076], ["N", 0.1667, 0.6667, 0.1209], ["N", 0.3333, 1.0, 0.1209], ["N", 0.1667, 0.1667, 0.1209], ["N", 0.3333, 0.5, 0.1209], ["N", 0.5, 0.8333, 0.1209], ["N", 0.5, 0.3333, 0.1209], ["N", 0.6667, 0.6667, 0.1209], ["N", 0.8333, 1.0, 0.1209], ["N", 0.6667, 0.1667, 0.1209], ["N", 0.8333, 0.5, 0.1209], ["N", 0.0, 0.8333, 0.1209], ["N", 1.0, 0.3333, 0.1209], ["Ga", 0.1667, 0.6667, 0.1615], ["Ga", 0.3333, 1.0, 0.1615], ["Ga", 0.1667, 0.1667, 0.1615], ["Ga", 0.3333, 0.5, 0.1615], ["Ga", 0.5, 0.8333, 0.1615], ["Ga", 0.5, 0.3333, 0.1615], ["Ga", 0.6667, 0.6667, 0.1615], ["Ga", 0.8333, 1.0, 0.1615], ["Ga", 0.6667, 0.1667, 0.1615], ["Ga", 0.8333, 0.5, 0.1615], ["Ga", 0.0, 0.8333, 0.1615], ["Ga", 1.0, 0.3333, 0.1615], ["N", 0.0, 0.5, 0.1747], ["N", 0.1667, 0.8333, 0.1747], ["N", 0.0, 0.0, 0.1747], ["N", 0.1667, 0.3333, 0.1747], ["N", 0.3333, 0.6667, 0.1747], ["N", 0.3333, 0.1667, 0.1747], ["N", 0.5, 0.5, 0.1747], ["N", 0.6667, 0.8333, 0.1747], ["N", 0.5, 0.0, 0.1747], ["N", 0.6667, 0.3333, 0.1747], ["N", 0.8333, 0.6667, 0.1747], ["N", 0.8333, 0.1667, 0.1747], ["Ga", 0.0, 0.5, 0.2153], ["Ga", 0.1667, 0.8333, 0.2153], ["Ga", 0.0, 0.0, 0.2153], ["Ga", 0.1667, 0.3333, 0.2153], ["Ga", 0.3333, 0.6667, 0.2153], ["Ga", 0.3333, 0.1667, 0.2153], ["Ga", 0.5, 0.5, 0.2153], ["Ga", 0.6667, 0.8333, 0.2153], ["Ga", 0.5, 0.0, 0.2153], ["Ga", 0.6667, 0.3333, 0.2153], ["Ga", 0.8333, 0.6667, 0.2153], ["Ga", 0.8333, 0.1667, 0.2153], ["N", 0.1667, 0.6667, 0.2285], ["N", 0.3333, 1.0, 0.2285], ["N", 0.1667, 0.1667, 0.2285], ["N", 0.3333, 0.5, 0.2285], ["N", 0.5, 0.8333, 0.2285], ["N", 0.5, 0.3333, 0.2285], ["N", 0.6667, 0.6667, 0.2285], ["N", 0.8333, 1.0, 0.2285], ["N", 0.6667, 0.1667, 0.2285], ["N", 0.8333, 0.5, 0.2285], ["N", 0.0, 0.8333, 0.2285], ["N", 1.0, 0.3333, 0.2285], ["H", 0.3333, 1.0, 0.2497], ["H", 0.1667, 0.1667, 0.2497], ["H", 0.3333, 0.5, 0.2497], ["H", 0.5, 0.8333, 0.2497], ["H", 0.6667, 0.6667, 0.2497], ["H", 0.6667, 0.1667, 0.2497], ["H", 0.8333, 0.5, 0.2497], ["H", 0.0, 0.8333, 0.2497], ["H", 1.0, 0.3333, 0.2497], ["O", 0.1821, 0.854, 0.6184], ["Ca", 0.8189, 0.9745, 0.6422], ["O", 0.0069, 0.9232, 0.9036], ["O", 0.6218, 0.7496, 0.8487], ["O", 0.5953, 0.4121, 0.8914], ["O", 0.6744, 0.3308, 0.771], ["Hf", 0.3608, 0.8993, 0.8199], ["O", 0.3149, 0.6666, 0.6205], ["O", 0.1028, 0.2463, 0.6751], ["O", 0.6908, 0.3292, 0.6184], ["O", 0.966, 0.0517, 0.7463], ["O", 0.9336, 0.5855, 0.793], ["O", 0.7653, 0.9948, 0.8856], ["Ca", 0.3787, 0.8788, 0.9357], ["Hf", 0.1655, 0.9407, 0.8803], ["Ca", 0.9073, 0.2295, 0.8662], ["O", 0.7791, 0.6861, 0.7384], ["O", 0.5114, 0.0257, 0.6187], ["Ca", 0.1383, 0.1013, 0.7057], ["O", 0.4131, 0.9537, 0.7242], ["O", 0.3051, 0.1367, 0.9606], ["Ca", 0.546, 0.153, 0.8731], ["O", 0.8576, 0.4786, 0.9171], ["O", 0.0015, 0.063, 0.9636], ["Ca", 0.2802, 0.2636, 0.6428], ["Ca", 0.0056, 0.7924, 0.7592], ["Ca", 0.6881, 0.4964, 0.6444], ["Hf", 0.5766, 0.8445, 0.8779], ["Hf", 0.766, 0.7461, 0.6998], ["O", 0.5972, 0.1447, 0.9188], ["O", 0.8422, 0.6404, 0.6786], ["Ca", 0.5092, 0.8551, 0.698], ["Ca", 0.8574, 0.8641, 0.8693], ["O", 0.1906, 0.8101, 0.9063], ["Ca", 0.8734, 0.4649, 0.6959], ["O", 0.9103, 0.9258, 0.6817], ["O", 0.6915, 0.8767, 0.7179], ["Ca", 0.1081, 0.2678, 0.7599], ["O", 0.0642, 0.6499, 0.7327], ["Ca", 0.6767, 0.1851, 0.8066], ["O", 0.4832, 0.9264, 0.8561], ["Ca", 0.4852, 0.6517, 0.9371], ["O", 0.0483, 0.4774, 0.8614], ["Ca", 0.2322, 0.6779, 0.8728], ["O", 0.5306, 0.9484, 0.7949], ["O", 0.4839, 0.466, 0.6221], ["Ca", 0.3143, 0.2092, 0.8396], ["Ca", 0.4875, 0.1588, 0.7016], ["O", 0.2033, 0.8374, 0.9643], ["Ca", 0.1533, 0.4443, 0.7055], ["O", 0.6693, 0.3133, 0.6741], ["Ca", 0.8465, 0.4755, 0.8717], ["Hf", 0.6682, 0.1772, 0.6447], ["O", 0.9413, 0.3257, 0.7234], ["Ca", 0.7614, 0.867, 0.7598], ["O", 0.7412, 0.2709, 0.8506], ["O", 0.6665, 0.3437, 0.9608], ["O", 0.1995, 0.8157, 0.6706], ["O", 0.8954, 0.7019, 0.9605], ["Ca", 0.7189, 0.5622, 0.933], ["Hf", 0.0002, 0.2892, 0.6479], ["O", 0.07, 0.9949, 0.8468], ["O", 0.9244, 0.2151, 0.8126], ["Ca", 0.4556, 0.5593, 0.7297], ["Ca", 0.9188, 0.4373, 0.7592], ["O", 0.1668, 0.9444, 0.7292], ["Ca", 0.9967, 0.83, 0.6486], ["O", 0.8113, 0.1613, 0.9634], ["O", 0.6505, 0.8355, 0.9596], ["O", 0.1483, 0.3415, 0.6193], ["O", 0.0277, 0.4622, 0.6646], ["Hf", 0.6044, 0.5576, 0.8662], ["Ca", 0.031, 0.46, 0.8163], ["O", 0.4473, 0.4465, 0.8395], ["O", 0.5042, 0.4807, 0.9577], ["Ca", 0.4661, 0.2608, 0.9302], ["O", 0.8023, 0.639, 0.8533], ["Ca", 0.8184, 0.9991, 0.9331], ["O", 0.4174, 0.7488, 0.9036], ["O", 0.8765, 0.6513, 0.6193], ["O", 0.6371, 0.6878, 0.8995], ["O", 0.3144, 0.6602, 0.9596], ["Ca", 0.9975, 0.7651, 0.8217], ["Ca", 0.1231, 0.6454, 0.6359], ["Ca", 0.7061, 0.5433, 0.7817], ["O", 0.4292, 0.111, 0.8205], ["O", 0.234, 0.221, 0.7949], ["Ca", 0.0951, 0.9419, 0.9462], ["O", 0.9867, 0.4414, 0.9633], ["Ca", 0.3426, 0.1023, 0.7755], ["O", 0.0083, 0.0088, 0.6216], ["Ca", 0.0561, 0.289, 0.9503], ["Hf", 0.7845, 0.2893, 0.9353], ["O", 0.8083, 0.1488, 0.668], ["Ca", 0.8631, 0.1012, 0.7102], ["Ca", 0.055, 0.6375, 0.9402], ["O", 0.2707, 0.3421, 0.7262], ["O", 0.3226, 0.6891, 0.8162], ["O", 0.3205, 0.6713, 0.7173], ["Ca", 0.3333, 0.4671, 0.8018], ["O", 0.8343, 0.1779, 0.6185], ["O", 0.3042, 0.1106, 0.673], ["Ca", 0.5546, 0.7722, 0.8081], ["O", 0.191, 0.828, 0.8487], ["O", 0.6535, 0.8078, 0.6201], ["Ca", 0.4778, 0.6429, 0.6414], ["O", 0.5213, 0.6131, 0.7752], ["Hf", 0.3383, 0.9946, 0.6436], ["Ca", 0.2642, 0.6972, 0.7674], ["O", 0.5696, 0.6421, 0.6845], ["O", 0.9253, 0.248, 0.9146], ["O", 0.3301, 0.1236, 0.8852], ["O", 0.5062, 0.0258, 0.6692], ["O", 0.345, 0.1434, 0.6182], ["O", 0.1478, 0.4726, 0.7763], ["Ca", 0.0029, 0.0638, 0.8069], ["O", 0.8724, 0.8329, 0.7949], ["Hf", 0.2195, 0.8145, 0.712], ["O", 0.2192, 0.8728, 0.7887]]}, "structure_after_r2scan": {"lattice_angstrom": [[9.567, 5.524, 0.0], [-9.567, 5.524, 0.0], [0.0, 0.0, 48.259]], "sites_fractional": [["Ga", 0.9964, 0.499, 0.5722], ["Ga", 0.1676, 0.8423, 0.5802], ["Ga", 0.0023, 0.0033, 0.584], ["Ga", 0.1668, 0.3367, 0.5811], ["Ga", 0.3336, 0.6684, 0.5829], ["Ga", 0.3359, 0.1652, 0.5804], ["Ga", 0.4991, 0.4955, 0.5837], ["Ga", 0.665, 0.8292, 0.5827], ["Ga", 0.5008, 0.0018, 0.5811], ["Ga", 0.6667, 0.3307, 0.5811], ["Ga", 0.8404, 0.6686, 0.5833], ["Ga", 0.8306, 0.166, 0.5804], ["N", 0.1653, 0.6691, 0.5685], ["N", 0.3358, 0.0003, 0.5666], ["N", 0.1681, 0.1696, 0.5687], ["N", 0.3353, 0.5023, 0.5688], ["N", 0.4996, 0.8335, 0.5687], ["N", 0.5018, 0.3336, 0.5681], ["N", 0.6683, 0.6627, 0.5696], ["N", 0.8329, 0.9993, 0.569], ["N", 0.6667, 0.1663, 0.5671], ["N", 0.8302, 0.4993, 0.5669], ["N", 0.9998, 0.8373, 0.568], ["N", 0.9989, 0.3324, 0.567], ["Ga", 0.1694, 0.6696, 0.527], ["Ga", 0.3344, 0.0006, 0.527], ["Ga", 0.1663, 0.1661, 0.5282], ["Ga", 0.3346, 0.5006, 0.5283], ["Ga", 0.5007, 0.8339, 0.5283], ["Ga", 0.5, 0.3339, 0.5279], ["Ga", 0.6666, 0.6658, 0.5289], ["Ga", 0.8333, 0.9989, 0.5284], ["Ga", 0.6662, 0.1664, 0.5273], ["Ga", 0.83, 0.5002, 0.5266], ["Ga", 0.9992, 0.8341, 0.528], ["Ga", 0.9999, 0.3307, 0.5263], ["N", 0.0, 0.5, 0.5143], ["N", 0.1667, 0.8333, 0.5143], ["N", 0.0, 0.0, 0.5143], ["N", 0.1667, 0.3333, 0.5143], ["N", 0.3333, 0.6667, 0.5143], ["N", 0.3333, 0.1667, 0.5143], ["N", 0.5, 0.5, 0.5143], ["N", 0.6667, 0.8333, 0.5143], ["N", 0.5, 0.0, 0.5143], ["N", 0.6667, 0.3333, 0.5143], ["N", 0.8333, 0.6667, 0.5143], ["N", 0.8333, 0.1667, 0.5143], ["Ga", 0.0, 0.5, 0.4738], ["Ga", 0.1667, 0.8333, 0.4738], ["Ga", 0.0, 0.0, 0.4738], ["Ga", 0.1667, 0.3333, 0.4738], ["Ga", 0.3333, 0.6667, 0.4738], ["Ga", 0.3333, 0.1667, 0.4738], ["Ga", 0.5, 0.5, 0.4738], ["Ga", 0.6667, 0.8333, 0.4738], ["Ga", 0.5, 0.0, 0.4738], ["Ga", 0.6667, 0.3333, 0.4738], ["Ga", 0.8333, 0.6667, 0.4738], ["Ga", 0.8333, 0.1667, 0.4738], ["N", 0.1667, 0.6667, 0.4605], ["N", 0.3333, 1.0, 0.4605], ["N", 0.1667, 0.1667, 0.4605], ["N", 0.3333, 0.5, 0.4605], ["N", 0.5, 0.8333, 0.4605], ["N", 0.5, 0.3333, 0.4605], ["N", 0.6667, 0.6667, 0.4605], ["N", 0.8333, 1.0, 0.4605], ["N", 0.6667, 0.1667, 0.4605], ["N", 0.8333, 0.5, 0.4605], ["N", 0.0, 0.8333, 0.4605], ["N", 1.0, 0.3333, 0.4605], ["Ga", 0.1667, 0.6667, 0.4199], ["Ga", 0.3333, 1.0, 0.4199], ["Ga", 0.1667, 0.1667, 0.4199], ["Ga", 0.3333, 0.5, 0.4199], ["Ga", 0.5, 0.8333, 0.4199], ["Ga", 0.5, 0.3333, 0.4199], ["Ga", 0.6667, 0.6667, 0.4199], ["Ga", 0.8333, 1.0, 0.4199], ["Ga", 0.6667, 0.1667, 0.4199], ["Ga", 0.8333, 0.5, 0.4199], ["Ga", 0.0, 0.8333, 0.4199], ["Ga", 1.0, 0.3333, 0.4199], ["N", 0.0, 0.5, 0.4067], ["N", 0.1667, 0.8333, 0.4067], ["N", 0.0, 0.0, 0.4067], ["N", 0.1667, 0.3333, 0.4067], ["N", 0.3333, 0.6667, 0.4067], ["N", 0.3333, 0.1667, 0.4067], ["N", 0.5, 0.5, 0.4067], ["N", 0.6667, 0.8333, 0.4067], ["N", 0.5, 0.0, 0.4067], ["N", 0.6667, 0.3333, 0.4067], ["N", 0.8333, 0.6667, 0.4067], ["N", 0.8333, 0.1667, 0.4067], ["Ga", 0.0, 0.5, 0.3661], ["Ga", 0.1667, 0.8333, 0.3661], ["Ga", 0.0, 0.0, 0.3661], ["Ga", 0.1667, 0.3333, 0.3661], ["Ga", 0.3333, 0.6667, 0.3661], ["Ga", 0.3333, 0.1667, 0.3661], ["Ga", 0.5, 0.5, 0.3661], ["Ga", 0.6667, 0.8333, 0.3661], ["Ga", 0.5, 0.0, 0.3661], ["Ga", 0.6667, 0.3333, 0.3661], ["Ga", 0.8333, 0.6667, 0.3661], ["Ga", 0.8333, 0.1667, 0.3661], ["N", 0.1667, 0.6667, 0.3529], ["N", 0.3333, 1.0, 0.3529], ["N", 0.1667, 0.1667, 0.3529], ["N", 0.3333, 0.5, 0.3529], ["N", 0.5, 0.8333, 0.3529], ["N", 0.5, 0.3333, 0.3529], ["N", 0.6667, 0.6667, 0.3529], ["N", 0.8333, 1.0, 0.3529], ["N", 0.6667, 0.1667, 0.3529], ["N", 0.8333, 0.5, 0.3529], ["N", 0.0, 0.8333, 0.3529], ["N", 1.0, 0.3333, 0.3529], ["H", 0.3333, 1.0, 0.3317], ["H", 0.1667, 0.1667, 0.3317], ["H", 0.3333, 0.5, 0.3317], ["H", 0.5, 0.8333, 0.3317], ["H", 0.6667, 0.6667, 0.3317], ["H", 0.6667, 0.1667, 0.3317], ["H", 0.8333, 0.5, 0.3317], ["H", 0.0, 0.8333, 0.3317], ["H", 1.0, 0.3333, 0.3317], ["Ga", 0.9907, 0.4913, 0.0002], ["Ga", 0.1709, 0.8311, 0.0006], ["Ga", 0.9977, 0.0139, 0.0001], ["Ga", 0.1733, 0.3344, 0.0096], ["Ga", 0.3122, 0.648, 0.9974], ["Ga", 0.333, 0.161, 0.9974], ["Ga", 0.5023, 0.4969, 0.9962], ["Ga", 0.6643, 0.8295, 0.9968], ["Ga", 0.4991, 0.9974, 0.0073], ["Ga", 0.6643, 0.3387, 0.999], ["Ga", 0.8448, 0.6759, 0.9978], ["Ga", 0.8242, 0.16, 0.9997], ["N", 0.1576, 0.6578, 0.0139], ["N", 0.334, 0.9997, 0.0146], ["N", 0.1723, 0.1666, 0.0145], ["N", 0.3412, 0.502, 0.0141], ["N", 0.4902, 0.8231, 0.0112], ["N", 0.4945, 0.3301, 0.0124], ["N", 0.6694, 0.6652, 0.0112], ["N", 0.8245, 0.9961, 0.0137], ["N", 0.6638, 0.1697, 0.0139], ["N", 0.8314, 0.5026, 0.0135], ["N", 0.0074, 0.8459, 0.0125], ["N", 0.9985, 0.326, 0.0136], ["Ga", 0.1657, 0.6655, 0.0536], ["Ga", 0.3318, 0.0004, 0.0546], ["Ga", 0.1676, 0.1638, 0.0547], ["Ga", 0.3381, 0.5034, 0.0544], ["Ga", 0.4991, 0.8296, 0.0532], ["Ga", 0.4988, 0.3332, 0.0526], ["Ga", 0.6675, 0.666, 0.052], ["Ga", 0.8317, 0.9988, 0.0535], ["Ga", 0.6676, 0.1693, 0.0544], ["Ga", 0.8327, 0.5012, 0.0533], ["Ga", 0.0003, 0.8345, 0.0529], ["Ga", 0.9977, 0.3327, 0.0545], ["N", 0.0, 0.5, 0.0671], ["N", 0.1667, 0.8333, 0.0671], ["N", 0.0, 0.0, 0.0671], ["N", 0.1667, 0.3333, 0.0671], ["N", 0.3333, 0.6667, 0.0671], ["N", 0.3333, 0.1667, 0.0671], ["N", 0.5, 0.5, 0.0671], ["N", 0.6667, 0.8333, 0.0671], ["N", 0.5, 0.0, 0.0671], ["N", 0.6667, 0.3333, 0.0671], ["N", 0.8333, 0.6667, 0.0671], ["N", 0.8333, 0.1667, 0.0671], ["Ga", 0.0, 0.5, 0.1076], ["Ga", 0.1667, 0.8333, 0.1076], ["Ga", 0.0, 0.0, 0.1076], ["Ga", 0.1667, 0.3333, 0.1076], ["Ga", 0.3333, 0.6667, 0.1076], ["Ga", 0.3333, 0.1667, 0.1076], ["Ga", 0.5, 0.5, 0.1076], ["Ga", 0.6667, 0.8333, 0.1076], ["Ga", 0.5, 0.0, 0.1076], ["Ga", 0.6667, 0.3333, 0.1076], ["Ga", 0.8333, 0.6667, 0.1076], ["Ga", 0.8333, 0.1667, 0.1076], ["N", 0.1667, 0.6667, 0.1209], ["N", 0.3333, 1.0, 0.1209], ["N", 0.1667, 0.1667, 0.1209], ["N", 0.3333, 0.5, 0.1209], ["N", 0.5, 0.8333, 0.1209], ["N", 0.5, 0.3333, 0.1209], ["N", 0.6667, 0.6667, 0.1209], ["N", 0.8333, 1.0, 0.1209], ["N", 0.6667, 0.1667, 0.1209], ["N", 0.8333, 0.5, 0.1209], ["N", 0.0, 0.8333, 0.1209], ["N", 1.0, 0.3333, 0.1209], ["Ga", 0.1667, 0.6667, 0.1615], ["Ga", 0.3333, 1.0, 0.1615], ["Ga", 0.1667, 0.1667, 0.1615], ["Ga", 0.3333, 0.5, 0.1615], ["Ga", 0.5, 0.8333, 0.1615], ["Ga", 0.5, 0.3333, 0.1615], ["Ga", 0.6667, 0.6667, 0.1615], ["Ga", 0.8333, 1.0, 0.1615], ["Ga", 0.6667, 0.1667, 0.1615], ["Ga", 0.8333, 0.5, 0.1615], ["Ga", 0.0, 0.8333, 0.1615], ["Ga", 1.0, 0.3333, 0.1615], ["N", 0.0, 0.5, 0.1747], ["N", 0.1667, 0.8333, 0.1747], ["N", 0.0, 0.0, 0.1747], ["N", 0.1667, 0.3333, 0.1747], ["N", 0.3333, 0.6667, 0.1747], ["N", 0.3333, 0.1667, 0.1747], ["N", 0.5, 0.5, 0.1747], ["N", 0.6667, 0.8333, 0.1747], ["N", 0.5, 0.0, 0.1747], ["N", 0.6667, 0.3333, 0.1747], ["N", 0.8333, 0.6667, 0.1747], ["N", 0.8333, 0.1667, 0.1747], ["Ga", 0.0, 0.5, 0.2153], ["Ga", 0.1667, 0.8333, 0.2153], ["Ga", 0.0, 0.0, 0.2153], ["Ga", 0.1667, 0.3333, 0.2153], ["Ga", 0.3333, 0.6667, 0.2153], ["Ga", 0.3333, 0.1667, 0.2153], ["Ga", 0.5, 0.5, 0.2153], ["Ga", 0.6667, 0.8333, 0.2153], ["Ga", 0.5, 0.0, 0.2153], ["Ga", 0.6667, 0.3333, 0.2153], ["Ga", 0.8333, 0.6667, 0.2153], ["Ga", 0.8333, 0.1667, 0.2153], ["N", 0.1667, 0.6667, 0.2285], ["N", 0.3333, 1.0, 0.2285], ["N", 0.1667, 0.1667, 0.2285], ["N", 0.3333, 0.5, 0.2285], ["N", 0.5, 0.8333, 0.2285], ["N", 0.5, 0.3333, 0.2285], ["N", 0.6667, 0.6667, 0.2285], ["N", 0.8333, 1.0, 0.2285], ["N", 0.6667, 0.1667, 0.2285], ["N", 0.8333, 0.5, 0.2285], ["N", 0.0, 0.8333, 0.2285], ["N", 1.0, 0.3333, 0.2285], ["H", 0.3333, 1.0, 0.2497], ["H", 0.1667, 0.1667, 0.2497], ["H", 0.3333, 0.5, 0.2497], ["H", 0.5, 0.8333, 0.2497], ["H", 0.6667, 0.6667, 0.2497], ["H", 0.6667, 0.1667, 0.2497], ["H", 0.8333, 0.5, 0.2497], ["H", 0.0, 0.8333, 0.2497], ["H", 1.0, 0.3333, 0.2497], ["O", 0.1811, 0.8609, 0.618], ["Ca", 0.8166, 0.981, 0.6429], ["O", 0.9804, 0.9426, 0.9058], ["O", 0.6111, 0.7814, 0.8511], ["O", 0.5861, 0.4351, 0.8906], ["O", 0.5944, 0.3377, 0.7757], ["Hf", 0.3428, 0.9361, 0.8233], ["O", 0.3131, 0.6671, 0.6203], ["O", 0.1044, 0.2626, 0.6747], ["O", 0.6876, 0.3325, 0.6186], ["O", 0.977, 0.0695, 0.7469], ["O", 0.9016, 0.5675, 0.7982], ["O", 0.7519, 0.0173, 0.8879], ["Ca", 0.3761, 0.9563, 0.9329], ["Hf", 0.1437, 0.9717, 0.8824], ["Ca", 0.8989, 0.2512, 0.8699], ["O", 0.7824, 0.7077, 0.74], ["O", 0.5069, 0.0299, 0.619], ["Ca", 0.1422, 0.1252, 0.7058], ["O", 0.4161, 0.9555, 0.7246], ["O", 0.3163, 0.1227, 0.9603], ["Ca", 0.5339, 0.1837, 0.8733], ["O", 0.845, 0.4914, 0.9174], ["O", 0.0121, 0.0802, 0.9643], ["Ca", 0.2804, 0.2741, 0.6424], ["Ca", 0.024, 0.8589, 0.758], ["Ca", 0.6861, 0.5014, 0.6443], ["Hf", 0.5619, 0.8669, 0.8825], ["Hf", 0.7634, 0.7606, 0.7012], ["O", 0.5869, 0.1667, 0.9186], ["O", 0.8306, 0.6457, 0.6799], ["Ca", 0.5121, 0.8643, 0.6969], ["Ca", 0.8439, 0.8941, 0.8682], ["O", 0.1675, 0.84, 0.9083], ["Ca", 0.8609, 0.4646, 0.6949], ["O", 0.9076, 0.9359, 0.6822], ["O", 0.6935, 0.8952, 0.7193], ["Ca", 0.1071, 0.2942, 0.762], ["O", 0.0819, 0.6935, 0.7385], ["Ca", 0.6766, 0.2253, 0.8081], ["O", 0.4614, 0.9408, 0.8595], ["Ca", 0.4614, 0.6622, 0.9393], ["O", 0.0432, 0.5066, 0.8636], ["Ca", 0.224, 0.7157, 0.8748], ["O", 0.5125, 0.9925, 0.7979], ["O", 0.4839, 0.4736, 0.6222], ["Ca", 0.2965, 0.2473, 0.8453], ["Ca", 0.4744, 0.1593, 0.703], ["O", 0.2087, 0.8293, 0.9644], ["Ca", 0.1521, 0.4559, 0.704], ["O", 0.6602, 0.3164, 0.6745], ["Ca", 0.835, 0.5003, 0.8723], ["Hf", 0.6632, 0.1817, 0.6455], ["O", 0.9402, 0.3496, 0.7244], ["Ca", 0.7507, 0.877, 0.762], ["O", 0.7368, 0.2918, 0.8524], ["O", 0.6596, 0.3556, 0.9617], ["O", 0.194, 0.8238, 0.6701], ["O", 0.8978, 0.71, 0.9611], ["Ca", 0.7152, 0.5864, 0.9339], ["Hf", 0.9962, 0.2968, 0.6475], ["O", 0.0612, 0.0436, 0.8505], ["O", 0.9127, 0.237, 0.81], ["Ca", 0.4454, 0.5851, 0.7318], ["Ca", 0.9578, 0.4904, 0.7597], ["O", 0.1802, 0.9701, 0.725], ["Ca", 0.9921, 0.8342, 0.6497], ["O", 0.7948, 0.1604, 0.9629], ["O", 0.6561, 0.8308, 0.9595], ["O", 0.1426, 0.3437, 0.6187], ["O", 0.0188, 0.469, 0.6636], ["Hf", 0.5915, 0.5861, 0.8675], ["Ca", 0.0263, 0.4739, 0.8188], ["O", 0.4265, 0.4801, 0.843], ["O", 0.4986, 0.4911, 0.9579], ["Ca", 0.4628, 0.2893, 0.9316], ["O", 0.7913, 0.6685, 0.8547], ["Ca", 0.8265, 0.0127, 0.9338], ["O", 0.4044, 0.7885, 0.91], ["O", 0.8774, 0.6538, 0.6196], ["O", 0.6053, 0.7029, 0.9011], ["O", 0.2553, 0.5646, 0.9631], ["Ca", 0.9815, 0.771, 0.8219], ["Ca", 0.1235, 0.6542, 0.6357], ["Ca", 0.702, 0.566, 0.7825], ["O", 0.4145, 0.1459, 0.8283], ["O", 0.2305, 0.2649, 0.7986], ["Ca", 0.0829, 0.9353, 0.9468], ["O", 0.9577, 0.443, 0.9638], ["Ca", 0.371, 0.1777, 0.7825], ["O", 0.0023, 0.0082, 0.6217], ["Ca", 0.0677, 0.3271, 0.9511], ["Hf", 0.7783, 0.3032, 0.9361], ["O", 0.8078, 0.1592, 0.6688], ["Ca", 0.8627, 0.1178, 0.7122], ["Ca", 0.0526, 0.6399, 0.9396], ["O", 0.2662, 0.3651, 0.7274], ["O", 0.3107, 0.727, 0.8181], ["O", 0.3127, 0.6813, 0.7131], ["Ca", 0.3363, 0.5109, 0.8037], ["O", 0.8301, 0.1795, 0.6187], ["O", 0.3039, 0.1247, 0.6723], ["Ca", 0.5443, 0.8223, 0.8122], ["O", 0.1696, 0.8583, 0.8511], ["O", 0.6538, 0.8126, 0.6203], ["Ca", 0.477, 0.6503, 0.642], ["O", 0.5231, 0.6693, 0.7767], ["Hf", 0.3336, 0.0032, 0.6437], ["Ca", 0.2762, 0.7484, 0.7708], ["O", 0.5669, 0.6654, 0.6858], ["O", 0.9287, 0.2737, 0.9159], ["O", 0.3133, 0.1473, 0.8903], ["O", 0.5003, 0.0326, 0.6695], ["O", 0.341, 0.1502, 0.6178], ["O", 0.1566, 0.5107, 0.777], ["Ca", 0.0012, 0.0914, 0.8082], ["O", 0.8781, 0.8595, 0.7958], ["Hf", 0.2239, 0.827, 0.7117], ["O", 0.2064, 0.9075, 0.7915]]}, "definitions": "The barrier for holes is the channel's valence edge less the insulator's, and that for electrons is the insulator's conduction edge less the channel's. By our own rule, the glass's valence edge passes over one filled level for every 20 anions, which in oxides usually puts it 0.2 to 0.7 eV under the highest, and with nitrogen can put it further. Its conduction edge passes over up to as many empty levels that are spread over fewer than ten atoms.", "run_times": ["r²SCAN and HSE06 on the channel's crystal (4 atoms): 11 s on 16 vCPUs (Intel Xeon).", "melt, quench and vibrations of the glass with PET-MAD, 6 runs (110 atoms): 959 to 2,317 s each on 4 vCPUs (AMD EPYC, Intel Xeon).", "r²SCAN relaxation of the glass in the DFT code, 6 runs (110 atoms): 158 to 1,323 s each on 16 vCPUs (AMD EPYC, Intel Xeon).", "levels of the glass in the DFT code, once with HSE06 and twice with dielectric-dependent PBE0, 6 runs (110 atoms): 441 to 880 s each on 16 vCPUs (AMD EPYC, Intel Xeon).", "melt and quench of the insulator on the channel with PET-MAD, 10 runs (287 atoms): 629 to 2,311 s each on 16 vCPUs (AMD EPYC, Intel Xeon).", "r²SCAN relaxation of the stack in the DFT code, 10 runs (377 atoms): 457 to 1,131 s each on 16 vCPUs (AMD EPYC, Intel Xeon)."]}